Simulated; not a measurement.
{"formula": "Ac2GeTe", "space_group": "R-3m", "property": "plasma frequency and Fermi velocity", "method": {"name": "r²SCAN+rVV10", "program": "The DFT code and BoltzTraP2 26.3.1", "known_error": "In our tests on 28 metals, its plasma frequencies missed the measured ones by 13% in the median and were mostly too high, most of all in the magnets Fe and FeSn, at 1.7 and 2.6 times the measured."}, "notes": ["BoltzTraP2 interpolated the bands from 2891 irreducible k-points. The sums over the Fermi surface are at 300 K, without spin–orbit coupling. The plasma frequency is Drude's, unscreened. All electrons are taken to have one mean free path λ, which isn't calculated. Correlations that make electrons heavier are left out."], "caution": "Some of these results are doubtful; see the notes after them.", "structure": {"cell": {"a": 4.657, "c": 23.304}, "sites": [["Ac", "6c", 0, 0, 0.2592], ["Ge", "3a", 0, 0, 0], ["Te", "3b", 0, 0, 0.5]], "relaxed_in": "r²SCAN+rVV10", "starting_structure": "a calculated one from the Alexandria database"}, "values": {"plasma_frequency_eV": 0.5, "rms_fermi_velocity_1e5_m_per_s": 3.19, "resistivity_times_mean_free_path_1e-16_ohm_m2": 711, "lowest_plasma_frequency_eV": 0.39, "highest_plasma_frequency_eV": 0.55, "resistivity_times_mean_free_path_along_best_axis_1e-16_ohm_m2": 619, "resistivity_times_mean_free_path_along_worst_axis_1e-16_ohm_m2": null}, "ground_state": {"method": "r²SCAN+rVV10", "program": "dft", "energy_above_hull_meV_per_atom": 0, "magnetic_order": "none"}, "notes_on_the_results": {"notes": ["The plasma frequency is 0.55 eV in the ab plane and 0.39 along c, with a root mean square of 0.50. On their own k-mesh, these sums have 0.034 states per eV and atom at the Fermi level.", "The resistivity times λ is 619 × 10⁻¹⁶ Ω m² in the ab plane and 1000 along c, with a harmonic mean of 711. A product of over 999 isn't given as a value, since it is only rough, and the k-mesh's noise can make it far too low.", "In this method it has few carriers, whose number rests on a slight overlap of the bands, so these figures are only rough.", "The remaining notes are on the crystal's structure and ground state.", "The ground state's bands, in r²SCAN+rVV10, touch or overlap only slightly, and that functional can close a real gap."]}, "run_times": {"this_property": ["r²SCAN+rVV10 single point with band energies, 2 runs (4 atoms, 338 k-points): 39 s (bands at 144 k-points) and 45 s (bands at 58 k-points) on 4 vCPUs (Intel Xeon).", "r²SCAN+rVV10 single point with band energies, 7 runs (4 atoms, 338 k-points): from 8 s (bands at 320 k-points) to 83 s (bands at 2,891 k-points) on 16 vCPUs, summing to 3.5 min.", "BoltzTraP2, band interpolation and Boltzmann transport, 5 runs (4 atoms, 4 bands): from 3 s (144 irreducible k-points) to 62 s (2,891 irreducible k-points) on 4 vCPUs (AMD EPYC), summing to 81 s.", "Together these used 66 vCPU-minutes."]}}